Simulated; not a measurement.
{"material": "amorphous Ti₀.₆Y₀.₄O₁.₈ on SiGe", "family": "amorphous insulators on silicon, germanium and other cubic channels", "design": {"channel": "SiGe", "host": "Ti", "guest": "Y", "share": 0.4, "nitrogen": 0}, "what": "one periodic stack of amorphous Ti₀.₆Y₀.₄O₁.₈ and SiGe(001), with two interfaces", "formula": "Ti24Y16Ge44O88Si44", "method": "A stack is periodic, with two abrupt interfaces on SiGe(001), and has no native oxide, interlayer, hydrogen or fixed charge. The insulator has just enough extra anions to take the electrons of the faces' cut bonds. The channel is an unstrained, ordered cell of eight atoms, and not a random alloy. The insulator was melted and quenched between the faces by the learned potential PET-MAD, with every mass set to 25 u, under restraints that keep the channel whole, its back bonds free of anions, the anions apart and the film unpolarised. Then r²SCAN relaxed it for up to about eight steps at one k-point, with the channel's inner planes held, and lined up the two sides by the potentials at their atoms. The insulator's edges are medians over 6 cells of the glass alone, which PET-MAD quenched and r²SCAN relaxed. They are from PBE0 with 1/ε∞ of exact exchange, in one snapshot of PET-MAD's zero-point and 300 K vibrations. The channel's edges are HSE06's at r²SCAN's lattice, with the valence edge raised as spin–orbit coupling raises r²SCAN's. The code is our DFT code, but for the channel's lattice and spin–orbit shift and the glass's ε∞, which are VASP's.", "check_against_measurements": {"summary": "This method failed its check, against internal photoemission from one group on 12 channels and photoemission from seven groups on silicon. Between channels, a change in the insulator's conduction edge over the channel's valence edge was 0.68 eV off (root mean square), where 0.5 was allowed and predicting no change gives 0.70. A change of insulator was 0.69 eV off for electrons, against 0.64, and 0.87 for holes, against 0.92. Without silica, both were about twice as far off as predicting no change. Against internal photoemission, the conduction edges of insulators other than silica lay 0.5 eV too low on silicon, on average, and 0.5 eV too high on germanium. Barriers for holes were 0.7 eV too high on average, and Al₂O₃'s and HfO₂'s on silicon 0.9 to 2.3 eV too high. Nine of the alloy channels weren't compared, SiGe among them. The channel's gap, which the barrier for electrons subtracts, is unchecked, as are the density, the permittivity and the bonds.", "properties": {}}, "caveats": ["The potential feels no long-range field, and it sets where the ions near the interface end up, and so the interface's dipole. Melting eight pairs again in r²SCAN moved their mean barriers by up to 0.7 eV, and the standard errors leave that out.", "A stack has a gap if r²SCAN gives it over 0.3 eV at its one k-point. The others are averaged in, and the mean is unsound if they are the majority.", "By our own rule, a cell is partly crystallised if its cations' strongest Bragg peak is over half a perfect crystal's. Glassy ones have 0.15 to 0.4 of it, and some lie between.", "The hybrid's gaps of these glasses can miss those of real films by about 2 eV either way. Silica's is 9.9 eV against a measured 8.9 (Afanas'ev and Stesmans, 2000)."], "this_stack": {"electron_barrier_ev": 0.969, "hole_barrier_ev": 3.235, "r2scan_gap_at_one_k_point_ev": 0.94}, "mean_of_all_stacks": {"electron_barrier_ev": 1.137, "hole_barrier_ev": 3.067, "percent_with_a_gap": 80.0}, "partly_crystallised": false, "strongest_bragg_peak_of_the_cations": 0.212, "mean_atom_of_the_channel_faces": {"bonds_to_insulator_anions": 2.0, "bonds_to_insulator_cations": 0.0, "bonds_along_the_face": 0.0, "share_with_under_four_bonds": 0.0}, "largest_force_left_ev_angstrom": 0.319, "quench_ps": 14.1, "structure_from_learned_potential": {"lattice_angstrom": [[11.106, 0.0, 0.0], [0.0, 11.106, 0.0], [0.0, 0.0, 30.17]], "sites_fractional": [["Si", 0.0253, 0.0084, 0.4627], ["Ge", 0.2318, 0.2265, 0.4652], ["Si", 0.0204, 0.5165, 0.4678], ["Ge", 0.2419, 0.7175, 0.4626], ["Si", 0.5153, 0.0309, 0.4665], ["Ge", 0.7289, 0.2313, 0.4569], ["Si", 0.5193, 0.5241, 0.4663], ["Ge", 0.7313, 0.7336, 0.4629], ["Si", 0.1185, 0.3735, 0.4193], ["Ge", 0.381, 0.1275, 0.416], ["Si", 0.1291, 0.8711, 0.4171], ["Ge", 0.3866, 0.6193, 0.4139], ["Si", 0.6144, 0.38, 0.4166], ["Ge", 0.8844, 0.1174, 0.4161], ["Si", 0.6124, 0.8803, 0.4193], ["Ge", 0.882, 0.6207, 0.4184], ["Si", 0.0021, 0.2505, 0.37], ["Ge", 0.2505, 0.9997, 0.37], ["Si", 0.0036, 0.7493, 0.3705], ["Ge", 0.2464, 0.4957, 0.3704], ["Si", 0.5004, 0.2531, 0.3689], ["Ge", 0.746, 0.9976, 0.3708], ["Si", 0.5032, 0.7526, 0.3692], ["Ge", 0.7472, 0.5007, 0.3705], ["Si", 0.1223, 0.125, 0.3221], ["Ge", 0.3778, 0.375, 0.3221], ["Si", 0.1223, 0.625, 0.3221], ["Ge", 0.3778, 0.875, 0.3221], ["Si", 0.6223, 0.125, 0.3221], ["Ge", 0.8778, 0.375, 0.3221], ["Si", 0.6223, 0.625, 0.3221], ["Ge", 0.8778, 0.875, 0.3221], ["Si", 0.0027, 0.0, 0.2761], ["Ge", 0.2472, 0.25, 0.2761], ["Si", 0.0027, 0.5, 0.2761], ["Ge", 0.2472, 0.75, 0.2761], ["Si", 0.5027, 0.0, 0.2761], ["Ge", 0.7472, 0.25, 0.2761], ["Si", 0.5027, 0.5, 0.2761], ["Ge", 0.7472, 0.75, 0.2761], ["Si", 0.1223, 0.375, 0.2301], ["Ge", 0.3778, 0.125, 0.2301], ["Si", 0.1223, 0.875, 0.2301], ["Ge", 0.3778, 0.625, 0.2301], ["Si", 0.6223, 0.375, 0.2301], ["Ge", 0.8778, 0.125, 0.2301], ["Si", 0.6223, 0.875, 0.2301], ["Ge", 0.8778, 0.625, 0.2301], ["Si", 0.0027, 0.25, 0.1841], ["Ge", 0.2472, 0.0, 0.1841], ["Si", 0.0027, 0.75, 0.1841], ["Ge", 0.2472, 0.5, 0.1841], ["Si", 0.5027, 0.25, 0.1841], ["Ge", 0.7472, 0.0, 0.1841], ["Si", 0.5027, 0.75, 0.1841], ["Ge", 0.7472, 0.5, 0.1841], ["Si", 0.1223, 0.125, 0.138], ["Ge", 0.3778, 0.375, 0.138], ["Si", 0.1223, 0.625, 0.138], ["Ge", 0.3778, 0.875, 0.138], ["Si", 0.6223, 0.125, 0.138], ["Ge", 0.8778, 0.375, 0.138], ["Si", 0.6223, 0.625, 0.138], ["Ge", 0.8778, 0.875, 0.138], ["Si", 0.0053, 0.0013, 0.0906], ["Ge", 0.245, 0.2527, 0.0895], ["Si", 0.0023, 0.5017, 0.0895], ["Ge", 0.2451, 0.7558, 0.0919], ["Si", 0.5105, 0.9975, 0.0917], ["Ge", 0.7489, 0.248, 0.0935], ["Si", 0.4996, 0.5066, 0.0929], ["Ge", 0.7465, 0.7522, 0.087], ["Si", 0.1241, 0.3821, 0.0408], ["Ge", 0.3899, 0.1289, 0.0491], ["Si", 0.1296, 0.8855, 0.0426], ["Ge", 0.3839, 0.6401, 0.0477], ["Si", 0.6252, 0.3808, 0.0513], ["Ge", 0.8895, 0.1367, 0.0469], ["Si", 0.629, 0.888, 0.0384], ["Ge", 0.8809, 0.6281, 0.0397], ["Si", 0.9875, 0.2694, 0.9954], ["Ge", 0.2881, 0.9977, 0.997], ["Si", 0.0299, 0.742, 0.998], ["Ge", 0.2444, 0.5336, 0.9987], ["Si", 0.5202, 0.2494, 0.0056], ["Ge", 0.7511, 0.0514, 0.9917], ["Si", 0.4839, 0.7765, 0.9972], ["Ge", 0.7619, 0.4666, 0.9975], ["O", 0.572, 0.6269, 0.8598], ["O", 0.544, 0.5898, 0.578], ["O", 0.4749, 0.3789, 0.6203], ["O", 0.3187, 0.7154, 0.5151], ["Ti", 0.3645, 0.5917, 0.552], ["O", 0.9151, 0.4297, 0.7933], ["O", 0.7212, 0.763, 0.6108], ["O", 0.7736, 0.309, 0.5059], ["Ti", 0.1444, 0.6578, 0.8217], ["O", 0.1896, 0.1101, 0.5963], ["O", 0.4301, 0.4458, 0.7176], ["O", 0.313, 0.1843, 0.7115], ["O", 0.809, 0.0876, 0.938], ["O", 0.8451, 0.2303, 0.6858], ["Ti", 0.3788, 0.2074, 0.9175], ["Y", 0.3365, 0.6201, 0.7325], ["Y", 0.136, 0.6572, 0.6164], ["Y", 0.9258, 0.8637, 0.566], ["Ti", 0.7156, 0.7339, 0.8567], ["Ti", 0.0815, 0.8329, 0.722], ["Y", 0.1241, 0.167, 0.7683], ["O", 0.2752, 0.2956, 0.8845], ["Ti", 0.588, 0.4257, 0.725], ["O", 0.7514, 0.9946, 0.5752], ["Y", 0.685, 0.1298, 0.72], ["O", 0.9543, 0.6876, 0.5955], ["O", 0.0413, 0.4605, 0.63], ["O", 0.0101, 0.7402, 0.6818], ["O", 0.6373, 0.5425, 0.7679], ["O", 0.7166, 0.0158, 0.7773], ["O", 0.674, 0.4465, 0.9479], ["O", 0.127, 0.8563, 0.5927], ["O", 0.4471, 0.3071, 0.9629], ["Ti", 0.4245, 0.8036, 0.6373], ["O", 0.4796, 0.1027, 0.7702], ["Y", 0.8318, 0.156, 0.616], ["O", 0.1245, 0.6373, 0.9856], ["O", 0.5201, 0.3505, 0.7855], ["O", 0.4805, 0.7645, 0.7663], ["Ti", 0.9756, 0.8223, 0.894], ["O", 0.789, 0.783, 0.802], ["O", 0.5372, 0.2566, 0.703], ["Ti", 0.8977, 0.3373, 0.7266], ["O", 0.0463, 0.1986, 0.9552], ["O", 0.4784, 0.6816, 0.6816], ["Ti", 0.6654, 0.9272, 0.6163], ["O", 0.0505, 0.6794, 0.7744], ["O", 0.0675, 0.3221, 0.721], ["O", 0.5357, 0.6978, 0.9575], ["O", 0.632, 0.1713, 0.9834], ["O", 0.1281, 0.9805, 0.6925], ["O", 0.0314, 0.6841, 0.8692], ["O", 0.954, 0.2748, 0.5728], ["Y", 0.3612, 0.0295, 0.5732], ["Y", 0.5718, 0.0495, 0.8347], ["O", 0.7686, 0.7642, 0.5204], ["Ti", 0.6854, 0.6626, 0.5606], ["O", 0.2329, 0.5133, 0.5688], ["O", 0.2275, 0.0005, 0.7783], ["O", 0.2437, 0.3234, 0.6425], ["Ti", 0.2177, 0.9742, 0.8397], ["Ti", 0.1224, 0.9869, 0.6281], ["O", 0.981, 0.8144, 0.9559], ["O", 0.3775, 0.9745, 0.8517], ["O", 0.6826, 0.383, 0.851], ["O", 0.4352, 0.4886, 0.5078], ["Ti", 0.5815, 0.7666, 0.7173], ["O", 0.9631, 0.0101, 0.6184], ["O", 0.3031, 0.0878, 0.9476], ["O", 0.3394, 0.6985, 0.6049], ["Ti", 0.6187, 0.4425, 0.6119], ["O", 0.9673, 0.9373, 0.5027], ["Ti", 0.9467, 0.478, 0.8496], ["O", 0.6251, 0.1224, 0.4792], ["Ti", 0.2794, 0.4075, 0.839], ["Ti", 0.1351, 0.4165, 0.6742], ["O", 0.2673, 0.26, 0.5204], ["Ti", 0.4166, 0.2462, 0.7554], ["Y", 0.4992, 0.5268, 0.9265], ["O", 0.9261, 0.1961, 0.7815], ["O", 0.9654, 0.4655, 0.514], ["Y", 0.8436, 0.6165, 0.7661], ["O", 0.511, 0.8915, 0.5952], ["O", 0.9057, 0.3272, 0.8715], ["O", 0.7399, 0.7197, 0.7098], ["O", 0.7347, 0.31, 0.7567], ["O", 0.2791, 0.3021, 0.7914], ["O", 0.1032, 0.9358, 0.8915], ["O", 0.8851, 0.4924, 0.7082], ["Ti", 0.4025, 0.2638, 0.6563], ["O", 0.53, 0.9024, 0.6889], ["O", 0.2996, 0.5834, 0.8058], ["Y", 0.8497, 0.6303, 0.6521], ["O", 0.8062, 0.7759, 0.9006], ["O", 0.4378, 0.9954, 0.5088], ["O", 0.3149, 0.9217, 0.6434], ["O", 0.3821, 0.8729, 0.9814], ["O", 0.7094, 0.0383, 0.6574], ["O", 0.8698, 0.3505, 0.9792], ["Y", 0.7088, 0.2574, 0.9136], ["Y", 0.4297, 0.7707, 0.8356], ["O", 0.602, 0.8615, 0.8512], ["O", 0.9746, 0.922, 0.759], ["O", 0.9038, 0.9524, 0.8538], ["O", 0.1212, 0.6175, 0.4788], ["O", 0.2432, 0.7935, 0.7251], ["O", 0.6595, 0.4771, 0.6694], ["O", 0.6264, 0.6156, 0.4874], ["O", 0.1226, 0.4828, 0.845], ["O", 0.7482, 0.1597, 0.8488], ["O", 0.2279, 0.7974, 0.8333], ["Ti", 0.813, 0.2762, 0.8143], ["O", 0.1221, 0.1098, 0.4777], ["Y", 0.9939, 0.1126, 0.8924], ["Y", 0.3353, 0.9753, 0.7176], ["Ti", 0.8514, 0.936, 0.7969], ["O", 0.8212, 0.5844, 0.8437], ["O", 0.4394, 0.1409, 0.6247], ["O", 0.5237, 0.1752, 0.8915], ["Y", 0.156, 0.3161, 0.5746], ["Ti", 0.85, 0.3817, 0.5495], ["O", 0.2042, 0.5589, 0.6839], ["Ti", 0.577, 0.4718, 0.8238], ["O", 0.7212, 0.3202, 0.5944], ["O", 0.1288, 0.1224, 0.8398], ["O", 0.3176, 0.5226, 0.9483], ["O", 0.4346, 0.448, 0.8597], ["O", 0.7699, 0.5336, 0.5792]]}, "structure_after_r2scan": {"lattice_angstrom": [[11.106, 0.0, 0.0], [0.0, 11.106, 0.0], [0.0, 0.0, 30.17]], "sites_fractional": [["Si", 0.0211, 0.0008, 0.4617], ["Ge", 0.2325, 0.2149, 0.4663], ["Si", 0.0147, 0.5083, 0.4658], ["Ge", 0.2338, 0.7122, 0.46], ["Si", 0.5133, 0.0225, 0.4623], ["Ge", 0.7231, 0.2249, 0.4535], ["Si", 0.5094, 0.5152, 0.4625], ["Ge", 0.7247, 0.7241, 0.4595], ["Si", 0.1193, 0.3657, 0.4207], ["Ge", 0.3779, 0.123, 0.4145], ["Si", 0.125, 0.867, 0.4161], ["Ge", 0.3809, 0.6185, 0.412], ["Si", 0.6108, 0.3736, 0.4148], ["Ge", 0.8821, 0.1142, 0.416], ["Si", 0.612, 0.8731, 0.4177], ["Ge", 0.8774, 0.6143, 0.4172], ["Si", 0.0006, 0.2474, 0.37], ["Ge", 0.2467, 0.9958, 0.369], ["Si", 1.0, 0.7458, 0.3697], ["Ge", 0.2429, 0.4907, 0.3699], ["Si", 0.4962, 0.2496, 0.3675], ["Ge", 0.7447, 0.9947, 0.3699], ["Si", 0.5003, 0.7501, 0.3679], ["Ge", 0.7432, 0.4964, 0.3692], ["Si", 0.1223, 0.125, 0.3221], ["Ge", 0.3778, 0.375, 0.3221], ["Si", 0.1223, 0.625, 0.3221], ["Ge", 0.3778, 0.875, 0.3221], ["Si", 0.6223, 0.125, 0.3221], ["Ge", 0.8778, 0.375, 0.3221], ["Si", 0.6223, 0.625, 0.3221], ["Ge", 0.8778, 0.875, 0.3221], ["Si", 0.0027, 0.0, 0.2761], ["Ge", 0.2472, 0.25, 0.2761], ["Si", 0.0027, 0.5, 0.2761], ["Ge", 0.2472, 0.75, 0.2761], ["Si", 0.5027, 0.0, 0.2761], ["Ge", 0.7472, 0.25, 0.2761], ["Si", 0.5027, 0.5, 0.2761], ["Ge", 0.7472, 0.75, 0.2761], ["Si", 0.1223, 0.375, 0.2301], ["Ge", 0.3778, 0.125, 0.2301], ["Si", 0.1223, 0.875, 0.2301], ["Ge", 0.3778, 0.625, 0.2301], ["Si", 0.6223, 0.375, 0.2301], ["Ge", 0.8778, 0.125, 0.2301], ["Si", 0.6223, 0.875, 0.2301], ["Ge", 0.8778, 0.625, 0.2301], ["Si", 0.0027, 0.25, 0.1841], ["Ge", 0.2472, 0.0, 0.1841], ["Si", 0.0027, 0.75, 0.1841], ["Ge", 0.2472, 0.5, 0.1841], ["Si", 0.5027, 0.25, 0.1841], ["Ge", 0.7472, 0.0, 0.1841], ["Si", 0.5027, 0.75, 0.1841], ["Ge", 0.7472, 0.5, 0.1841], ["Si", 0.1223, 0.125, 0.138], ["Ge", 0.3778, 0.375, 0.138], ["Si", 0.1223, 0.625, 0.138], ["Ge", 0.3778, 0.875, 0.138], ["Si", 0.6223, 0.125, 0.138], ["Ge", 0.8778, 0.375, 0.138], ["Si", 0.6223, 0.625, 0.138], ["Ge", 0.8778, 0.875, 0.138], ["Si", 0.0045, 0.0009, 0.0909], ["Ge", 0.2445, 0.2531, 0.0897], ["Si", 0.0006, 0.5017, 0.0891], ["Ge", 0.2464, 0.7542, 0.092], ["Si", 0.5101, 0.9963, 0.0912], ["Ge", 0.7486, 0.2477, 0.0935], ["Si", 0.4992, 0.5063, 0.0925], ["Ge", 0.7465, 0.7504, 0.0869], ["Si", 0.1227, 0.3819, 0.0405], ["Ge", 0.3863, 0.126, 0.0486], ["Si", 0.1275, 0.8817, 0.0431], ["Ge", 0.3814, 0.6365, 0.0463], ["Si", 0.6224, 0.3779, 0.0505], ["Ge", 0.8874, 0.1345, 0.0466], ["Si", 0.6264, 0.8817, 0.0373], ["Ge", 0.8778, 0.6249, 0.0383], ["Si", 0.9866, 0.2674, 0.9965], ["Ge", 0.2876, 0.9887, 0.9978], ["Si", 0.0273, 0.7403, 0.9981], ["Ge", 0.2386, 0.5332, 0.9972], ["Si", 0.5192, 0.2438, 0.0056], ["Ge", 0.7482, 0.0457, 0.9929], ["Si", 0.4816, 0.7699, 0.9955], ["Ge", 0.7598, 0.4583, 0.9959], ["O", 0.5695, 0.6059, 0.858], ["O", 0.525, 0.578, 0.5738], ["O", 0.4615, 0.3639, 0.6173], ["O", 0.3089, 0.7024, 0.5131], ["Ti", 0.3472, 0.5736, 0.5479], ["O", 0.9019, 0.3877, 0.7894], ["O", 0.7013, 0.7527, 0.6043], ["O", 0.762, 0.3056, 0.5028], ["Ti", 0.1262, 0.6432, 0.823], ["O", 0.1703, 0.0928, 0.5929], ["O", 0.434, 0.472, 0.7104], ["O", 0.2995, 0.1745, 0.7114], ["O", 0.8055, 0.0776, 0.9383], ["O", 0.8169, 0.2126, 0.6814], ["Ti", 0.3677, 0.2019, 0.9194], ["Y", 0.3138, 0.614, 0.7339], ["Y", 0.1119, 0.6315, 0.6159], ["Y", 0.9119, 0.8456, 0.5627], ["Ti", 0.7072, 0.7195, 0.8558], ["Ti", 0.0595, 0.8172, 0.7194], ["Y", 0.109, 0.1604, 0.7724], ["O", 0.261, 0.2883, 0.8858], ["Ti", 0.576, 0.4207, 0.722], ["O", 0.7383, 0.9857, 0.5664], ["Y", 0.6509, 0.0967, 0.7165], ["O", 0.932, 0.6682, 0.596], ["O", 0.0313, 0.4349, 0.6275], ["O", 0.9857, 0.7157, 0.6823], ["O", 0.644, 0.52, 0.7674], ["O", 0.6996, 0.9955, 0.7759], ["O", 0.6731, 0.4356, 0.9457], ["O", 0.1065, 0.8323, 0.591], ["O", 0.4468, 0.3018, 0.9623], ["Ti", 0.3962, 0.7898, 0.6285], ["O", 0.4675, 0.0979, 0.7732], ["Y", 0.8154, 0.1408, 0.6123], ["O", 0.1244, 0.6416, 0.9815], ["O", 0.5007, 0.3532, 0.7791], ["O", 0.4653, 0.7342, 0.7678], ["Ti", 0.9655, 0.8159, 0.8956], ["O", 0.7813, 0.7715, 0.803], ["O", 0.5174, 0.2526, 0.7021], ["Ti", 0.87, 0.3196, 0.7225], ["O", 0.0455, 0.195, 0.9563], ["O", 0.4552, 0.7102, 0.6788], ["Ti", 0.6483, 0.916, 0.6055], ["O", 0.0376, 0.6566, 0.7742], ["O", 0.0407, 0.2976, 0.7181], ["O", 0.527, 0.6875, 0.9551], ["O", 0.6285, 0.1642, 0.9824], ["O", 0.1033, 0.9597, 0.6882], ["O", 0.0309, 0.6855, 0.8715], ["O", 0.9405, 0.259, 0.5694], ["Y", 0.346, 0.0422, 0.5646], ["Y", 0.5534, 0.029, 0.8362], ["O", 0.7606, 0.7513, 0.5171], ["Ti", 0.6667, 0.6484, 0.5542], ["O", 0.2162, 0.4911, 0.5635], ["O", 0.2065, 0.9921, 0.7763], ["O", 0.2297, 0.305, 0.6409], ["Ti", 0.2051, 0.9583, 0.839], ["Ti", 0.1055, 0.9664, 0.6245], ["O", 0.9708, 0.8156, 0.9573], ["O", 0.3658, 0.9519, 0.8493], ["O", 0.674, 0.36, 0.8477], ["O", 0.422, 0.4759, 0.5029], ["Ti", 0.562, 0.7744, 0.7199], ["O", 0.9458, 0.9924, 0.6141], ["O", 0.2926, 0.0802, 0.9478], ["O", 0.3121, 0.6765, 0.6016], ["Ti", 0.605, 0.4302, 0.6072], ["O", 0.9632, 0.9275, 0.5015], ["Ti", 0.9314, 0.4386, 0.8453], ["O", 0.6217, 0.115, 0.4758], ["Ti", 0.2686, 0.397, 0.8403], ["Ti", 0.1185, 0.3928, 0.6737], ["O", 0.2725, 0.2277, 0.5236], ["Ti", 0.4017, 0.2332, 0.756], ["Y", 0.494, 0.5124, 0.9265], ["O", 0.912, 0.1399, 0.7869], ["O", 0.9584, 0.4557, 0.5119], ["Y", 0.8355, 0.6056, 0.7653], ["O", 0.488, 0.8858, 0.5901], ["O", 0.8915, 0.2891, 0.87], ["O", 0.7148, 0.7152, 0.7096], ["O", 0.7232, 0.2713, 0.7559], ["O", 0.2665, 0.2935, 0.792], ["O", 0.1005, 0.9239, 0.8906], ["O", 0.8583, 0.4752, 0.7058], ["Ti", 0.3899, 0.2521, 0.6545], ["O", 0.5199, 0.9271, 0.7066], ["O", 0.2822, 0.5669, 0.8074], ["Y", 0.8174, 0.6228, 0.6519], ["O", 0.7984, 0.758, 0.8997], ["O", 0.4335, 0.9872, 0.5044], ["O", 0.2948, 0.9087, 0.6413], ["O", 0.3817, 0.8681, 0.9787], ["O", 0.6857, 0.0173, 0.65], ["O", 0.8706, 0.3469, 0.978], ["Y", 0.6997, 0.2408, 0.9126], ["Y", 0.4152, 0.749, 0.8371], ["O", 0.5886, 0.8402, 0.8515], ["O", 0.954, 0.8954, 0.7576], ["O", 0.8976, 0.942, 0.8548], ["O", 0.112, 0.6135, 0.4761], ["O", 0.2224, 0.7825, 0.7235], ["O", 0.6485, 0.474, 0.6626], ["O", 0.6155, 0.6073, 0.4847], ["O", 0.1004, 0.4651, 0.8441], ["O", 0.7214, 0.1328, 0.8491], ["O", 0.2157, 0.7839, 0.8279], ["Ti", 0.7975, 0.2345, 0.812], ["O", 0.1187, 0.1014, 0.4774], ["Y", 0.9943, 0.1025, 0.8961], ["Y", 0.3108, 0.9644, 0.7152], ["Ti", 0.8409, 0.932, 0.7978], ["O", 0.8271, 0.5632, 0.8402], ["O", 0.4226, 0.1279, 0.6231], ["O", 0.5055, 0.1605, 0.8914], ["Y", 0.1408, 0.2978, 0.5732], ["Ti", 0.8398, 0.3713, 0.5469], ["O", 0.1851, 0.5359, 0.6848], ["Ti", 0.5723, 0.4561, 0.8221], ["O", 0.7096, 0.3079, 0.5912], ["O", 0.1264, 0.1121, 0.8419], ["O", 0.3104, 0.513, 0.9463], ["O", 0.4267, 0.4324, 0.858], ["O", 0.7505, 0.5209, 0.5728]]}, "definitions": "The barrier for holes is the channel's valence edge less the insulator's, and that for electrons is the insulator's conduction edge less the channel's. By our own rule, the glass's valence edge passes over one filled level for every 20 anions, which in oxides usually puts it 0.2 to 0.7 eV under the highest, and with nitrogen can put it further. Its conduction edge passes over up to as many empty levels that are spread over fewer than ten atoms.", "run_times": ["r²SCAN and HSE06 on the channel's crystal in our DFT code (8 atoms): 40 s on 16 vCPUs (AMD EPYC).", "melt, quench and vibrations of the glass with PET-MAD, 6 runs (98 atoms): 1,936 to 2,183 s each on 4 vCPUs (AMD EPYC).", "r²SCAN relaxation of the glass in our DFT code, 6 runs (98 atoms): 217 to 572 s each on 16 vCPUs (AMD EPYC, Intel Xeon).", "levels of the glass in our DFT code, once with HSE06 and twice with dielectric-dependent PBE0, 6 runs (98 atoms): 278 to 451 s each on 16 vCPUs (AMD EPYC).", "melt and quench of the insulator on the channel with PET-MAD, 10 runs (216 atoms): 794 to 1,405 s each on 16 vCPUs (AMD EPYC).", "r²SCAN relaxation of the stack in our DFT code, 10 runs (216 atoms): 167 to 406 s each on 16 vCPUs (AMD EPYC, Intel Xeon)."]}